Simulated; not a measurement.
{"formula": "MoO3", "space_group": "Pnma", "property": "phonon spectrum", "method": {"name": "harmonic phonons by finite displacements in r²SCAN", "program": "Our DFT code for the forces and phonopy 4.13 for the interpolation, with our own scripts for the force constants and sums", "known_error": "In our tests of r²SCAN, 11 of 136 crystals with a measured structure had an imaginary mode, and in 7 crystals whose lowest mode was at 20i to 73i cm⁻¹, VASP's lay within 9 cm⁻¹ of it."}, "notes": ["The force constants are from frozen waves at 8 distinct wavevectors, on a superlattice that is at least 11 Å across.", "The LO–TO splitting is from Born charges and ε∞ found by perturbation theory in our DFT code with r²SCAN.", "The zone's boundary is listed only where a wave doubles the cell.", "The dispersion's lines are in the reciprocal axes of the conventional cell, and run from Γ up to the wave that doubles the primitive cell. A point with * is interpolated, which is least sure for the lowest branches, and can make a real mode imaginary. At ζ = 0 the longitudinal modes have their shift for that direction.", "A negative frequency is an imaginary one.", "Wavevectors q are in the reciprocal axes of the conventional cell.", "The remaining notes are on the crystal's structure and ground state.", "A crystal with this formula and space group has been made, but this one began from another, predicted structure, and needn't have the same arrangement of atoms.", "The gap in r²SCAN is typically 20 to 30% too narrow, by our tests."], "caution": "Some of these results are doubtful; see the notes after them.", "values": {"has_imaginary_modes": true, "most_imaginary_frequency_cm-1": -30, "most_imaginary_at": "q = (1/2, 0, 0)", "highest_frequency_cm-1": 1034, "optical_frequencies_at_gamma_cm-1": [-27, 11, 62, 82, 95, 121, 146, 178, 183, 202, 217, 223, 244, 269, 271, 283, 285, 296, 299, 310, 316, 316, 334, 340, 356, 360, 361, 398, 408, 415, 428, 438, 486, 494, 547, 756, 764, 766, 842, 860, 908, 913, 942, 1019, 1034], "frequencies_at_zone_boundary_cm-1": {"q = (1/2, 0, 0)": [-30, -30, 75, 75, 77, 77, 146, 146, 155, 155, 213, 213, 219, 219, 242, 242, 252, 252, 282, 282, 291, 291, 329, 329, 343, 343, 369, 369, 387, 387, 396, 396, 403, 403, 443, 443, 672, 672, 765, 765, 852, 852, 910, 910, 941, 941, 1028, 1028], "q = (0, 1/2, 1/2)": [70, 70, 74, 74, 110, 110, 152, 152, 165, 165, 190, 190, 223, 223, 228, 228, 256, 256, 276, 276, 299, 299, 318, 318, 338, 338, 348, 348, 364, 364, 370, 370, 428, 428, 458, 458, 524, 524, 789, 789, 815, 815, 836, 836, 1002, 1002, 1010, 1010], "q = (0, 1/2, 0)": [71, 71, 92, 92, 117, 117, 143, 143, 163, 163, 178, 178, 205, 205, 218, 218, 253, 253, 263, 263, 277, 277, 320, 320, 332, 332, 359, 359, 385, 385, 386, 386, 404, 404, 466, 466, 523, 523, 759, 759, 882, 882, 890, 890, 1004, 1004, 1007, 1007], "q = (0, 0, 1/2)": [72, 72, 87, 87, 103, 103, 139, 139, 163, 163, 184, 184, 202, 202, 216, 216, 226, 226, 255, 255, 292, 292, 306, 306, 333, 333, 368, 368, 383, 383, 390, 390, 410, 410, 468, 468, 524, 524, 793, 793, 847, 847, 849, 849, 1003, 1003, 1007, 1007], "q = (1/2, 0, 1/2)": [91, 91, 99, 99, 131, 131, 134, 134, 165, 165, 184, 184, 198, 198, 239, 239, 246, 246, 262, 262, 283, 283, 348, 348, 361, 361, 369, 369, 374, 374, 377, 377, 411, 411, 433, 433, 701, 701, 734, 734, 844, 844, 850, 850, 1005, 1005, 1006, 1006], "q = (1/2, 1/2, 0)": [91, 91, 91, 91, 139, 139, 139, 139, 178, 178, 178, 178, 220, 220, 220, 220, 269, 269, 269, 269, 310, 310, 310, 310, 357, 357, 357, 357, 385, 385, 385, 385, 415, 415, 415, 415, 694, 694, 694, 694, 886, 886, 886, 886, 1006, 1006, 1006, 1006], "q = (1/2, 1/2, 1/2)": [118, 118, 118, 118, 156, 156, 156, 156, 172, 172, 172, 172, 222, 222, 222, 222, 271, 271, 271, 271, 334, 334, 334, 334, 351, 351, 351, 351, 375, 375, 375, 375, 412, 412, 412, 412, 727, 727, 727, 727, 819, 819, 819, 819, 1007, 1007, 1007, 1007]}, "dispersion_cm-1": {"(ζ, 0, 0)": {"ζ = 0": [-27, 0, 0, 0, 11, 62, 82, 95, 121, 178, 183, 202, 217, 223, 244, 269, 271, 279, 285, 296, 299, 310, 316, 316, 334, 340, 349, 356, 360, 398, 399, 412, 415, 428, 438, 486, 494, 756, 764, 766, 842, 860, 908, 913, 933, 942, 1020, 1034], "ζ = 1/4*": [-29, -28, 41, 50, 74, 90, 95, 114, 167, 176, 196, 206, 211, 217, 228, 254, 261, 272, 275, 283, 299, 305, 328, 331, 336, 345, 348, 362, 368, 399, 402, 408, 408, 418, 427, 473, 566, 736, 764, 766, 846, 858, 908, 912, 936, 943, 1022, 1033], "ζ = 3/8*": [-30, -29, 60, 64, 84, 88, 121, 127, 165, 184, 202, 211, 216, 221, 233, 234, 252, 269, 272, 287, 295, 296, 330, 331, 336, 347, 356, 373, 376, 397, 399, 402, 403, 405, 432, 458, 622, 710, 765, 766, 849, 855, 909, 911, 938, 942, 1024, 1031], "ζ = 1/2": [-30, -30, 75, 75, 77, 77, 146, 146, 155, 155, 213, 213, 219, 219, 242, 242, 252, 252, 282, 282, 291, 291, 329, 329, 343, 343, 369, 369, 387, 387, 396, 396, 403, 403, 443, 443, 672, 672, 765, 765, 852, 852, 910, 910, 941, 941, 1028, 1028]}, "(0, ζ, 0)": {"ζ = 0": [-27, 0, 0, 0, 11, 62, 82, 95, 121, 146, 178, 183, 202, 217, 223, 244, 269, 271, 283, 285, 299, 305, 310, 316, 316, 334, 340, 356, 361, 391, 398, 408, 415, 428, 438, 486, 494, 547, 756, 764, 842, 860, 908, 913, 942, 994, 1019, 1034], "ζ = 1/4*": [43, 45, 66, 72, 83, 88, 106, 117, 144, 165, 177, 181, 183, 220, 233, 238, 251, 262, 268, 278, 282, 302, 311, 317, 320, 339, 351, 356, 376, 387, 387, 399, 404, 422, 449, 480, 503, 540, 755, 766, 855, 869, 901, 907, 961, 998, 1015, 1030], "ζ = 1/2": [71, 71, 92, 92, 117, 117, 143, 143, 163, 163, 178, 178, 205, 205, 218, 218, 253, 253, 263, 263, 277, 277, 320, 320, 332, 332, 359, 359, 385, 385, 386, 386, 404, 404, 466, 466, 523, 523, 759, 759, 882, 882, 890, 890, 1004, 1004, 1007, 1007]}, "(0, 0, ζ)": {"ζ = 0": [-27, 0, 0, 0, 11, 62, 82, 95, 121, 146, 178, 183, 202, 217, 223, 244, 269, 280, 283, 285, 296, 299, 311, 316, 316, 334, 340, 360, 361, 378, 398, 408, 415, 428, 454, 486, 494, 547, 756, 764, 766, 860, 908, 913, 941, 987, 1019, 1034], "ζ = 1/4*": [40, 49, 68, 70, 74, 83, 98, 104, 152, 166, 166, 197, 198, 205, 210, 237, 241, 262, 272, 274, 285, 299, 306, 318, 322, 351, 353, 356, 367, 373, 399, 401, 409, 424, 458, 480, 504, 540, 765, 791, 793, 833, 892, 896, 967, 992, 1015, 1028], "ζ = 1/2": [72, 72, 87, 87, 103, 103, 139, 139, 163, 163, 184, 184, 202, 202, 216, 216, 226, 226, 255, 255, 292, 292, 306, 306, 333, 333, 368, 368, 383, 383, 390, 390, 410, 410, 468, 468, 524, 524, 793, 793, 847, 847, 849, 849, 1003, 1003, 1007, 1007]}}, "density_of_states": {"bin_width_cm-1": 100, "percent_of_modes": [8, 17, 20, 22, 8, 2, 2, 5, 8, 3, 6], "percent_imaginary": 0.1}, "mean_frequency_cm-1": null, "zero_point_energy_meV_per_atom": null, "vibrational_entropy_J_per_K_mol_atoms": null, "isochoric_heat_capacity_J_per_K_mol_atoms": null}, "measured": ["Measured: highest zone-centre phonon 996 cm⁻¹ (298 K, b_u Mo-O stretch, infrared).", "Measured: highest zone-centre phonon 994 cm⁻¹ (orthorhombic alpha, powder, micro-Raman).", "Measured: highest zone-centre phonon 1004 cm⁻¹ (298 K, b_u Mo-O1 stretch, infrared spectroscopy)."], "structure": {"cell": {"a": 7.186, "b": 5.565, "c": 5.523}, "sites": [["Mo", "4c", 0.2592, 0.25, 0.167], ["O", "4c", 0.4968, 0.25, 0.3115], ["O", "8d", 0.2151, 0.5078, 0.4743]], "relaxed_in": "r²SCAN", "starting_structure": "a guess, made by putting other elements into another crystal's structure, and relaxing or resizing it with learned potentials"}, "ground_state": {"method": "r²SCAN", "program": "our DFT code", "energy_above_hull_meV_per_atom": 0, "magnetic_order": "none"}, "notes_on_the_results": {"notes": ["There are imaginary modes at 2 of the 8 wavevectors that were calculated. The lowest calculated mode is 30i cm⁻¹ at q = (1/2, 0, 0). It has 90% of its kinetic energy on O and 10% on Mo. O moves furthest. So the crystal would distort at 0 K, unless zero-point motion prevents it. Heat can make such a structure stable, which harmonic phonons can't show.", "The optical frequencies at Γ are without the shift of the longitudinal modes, which takes none above the highest.", "The sums over the modes don't count as values, since they need every mode to be real. With every imaginary mode taken as a real one of the same size, the sums over the zone give a mean frequency of 407 cm⁻¹, a zero-point energy of 75.6 meV per atom, and at 298 K an entropy of 18.9 and a heat capacity of 18.1 J/(K·mol of atoms). The lowest gap in the spectrum runs from 486 to 494 cm⁻¹."]}, "run_times": {"this_property": ["Our DFT code, r²SCAN single point (16 atoms, 128 k-points): 18 s on 4 vCPUs (AMD EPYC).", "Our DFT code, r²SCAN single point, 59 runs: from 10 s (16 atoms, 128 k-points) to 38 s (32 atoms, 64 k-points) on 16 vCPUs (AMD EPYC), summing to 22 min.", "Our DFT code, r²SCAN DFPT permittivity and Born charges with their ground state (16 atoms, 72 k-points, further k-points of its own for the field's response): 19 s on 16 vCPUs (AMD EPYC).", "phonopy, phonon spectrum and thermal properties from given force constants (16 atoms): 4 s on 4 vCPUs (AMD EPYC).", "phonopy, phonon density of states from given force constants (16 atoms): 2 s on 4 vCPUs (AMD EPYC).", "phonopy, phonon dispersion from given force constants (16 atoms): 2 s on 4 vCPUs (AMD EPYC).", "Together these used 5.9 vCPU-hours."]}}